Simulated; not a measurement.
{"what": "The least recoil energy that knocks Ir off a surface, as in sputtering and in the ion step of plasma atomic layer etching", "surface": "bare Ir(111)", "kick": "It's given to the Ir atom, along the outward normal.", "series": "Other records change the material, its ending, the modifier, its coverage, the kicked atoms or the angle.", "method": "Born–Oppenheimer molecular dynamics in plane-wave PAW DFT, with r²SCAN in VASP, a cutoff of 400 eV and no dipole correction. It has a shifted 2×2 mesh, Gaussian smearing of 0.2 eV, whose free energy it follows, and the PAW file Ir.", "search": "The kicked atoms are given one common velocity, and the rest start still, at 0 K. Velocity Verlet moves them on VASP's forces, with no thermostat and a time step that keeps each move under about 0.1 Å. As bonds stretch, the electrons are solved again from spin-polarised starts, and a lower state is taken. A trial near the threshold then goes back to about where that state became the lower. The energy that it still gains is added to the outward motion of the kicked atoms and their ligands. A trial ends once the leading atom has turned back, or has come clear, with whatever it carries, by 2.5 Å more than the covalent radii's sum and at least 4 Å, or by 0.8 Å less once it's over the whole slab and pulled by under 0.2 eV/Å. One that does neither in 1.6 ps or 700 steps, or that nears the slab's next image, counts as not leaving. One that is clear counts as leaving if it has energy to spare. That is its kinetic energy along the normal, less the binding that remains and the numerical drift of the total energy, of which a hot molecule, or one with atoms that weren't kicked, is charged only its rise's share. The binding comes from the slab and the fragment calculated apart, each neutral and as it stands. Kicks are tried until one that takes it off and one that doesn't lie within 6%. That assumes that a stronger kick never does less, which can fail where the atom runs into others or can take them with it. Where that seemed likely, a weaker kick was tried too.", "limits": "This is one site and one direction, and counts only the first flight. What leaves is taken to be neutral, and the electrons stay in their lowest state that was found. Their total spin is free to change, which a real flight may be too quick for, and would then cost more. There are no vibrations, which would spread the threshold, and no spin–orbit coupling, which would lower it for a heavy open-shell atom. It isn't the ion energy at which sputtering begins, since an ion passes on only part of its energy, and that has to be turned outwards.", "check_against_measurements": "Three thresholds in r²SCAN were checked against electron-beam damage. A threshold's largest part is the energy to free an atom, which was checked by 24 elements' cohesive energies, without zero-point or spin–orbit terms. In r²SCAN those are a mean of 0.36 eV (6%) off, and the differences between elements 0.51 eV (25%), of which 94% have the right sign. The three thresholds meet the marks that were set beforehand, but those differences miss theirs, of 20%, so a comparison between elemental solids is rough. Ir's own cohesive energy is 7.11 eV, 2.4% over the measured one (Kittel, 2005).", "slab": "Ir₆₀, over 76 Å². The slab was cut from the bulk crystal, with 5 atomic layers. The lowest 2 are held at the bulk's places. Its lattice is r²SCAN+rVV10's, from our DFT code. Its free atoms were relaxed in r²SCAN in VASP, to a largest force of 0.03 eV/Å. The relaxation was local, and in this one cell, so it can miss a reconstruction of the real face.", "threshold_in_r²SCAN": {"eV": 9.34, "between_eV": [9.273, 9.783], "found": "where the spare energy vanishes, by interpolation", "the_Ir_leaves_just_above_it_as": "Ir", "ratio_to_the_frozen_removal_energy": 1.04}, "the_kicked_atoms": {"about": "In r²SCAN, before the kick. Bonds are judged by distance, up to 1.25 times the covalent radii's sum, but none is counted between a compound's cations, and only one for an H on a non-metal. Bader's charges scatter by about 0.1 e between like atoms.", "kicked_mass_Da": 192.2, "depth_of_the_Ir_under_the_highest_atom_Å": 0.0, "bonds_to_the_rest_Å": {"Ir–Ir": [2.68, 2.68, 2.69, 2.71, 2.71, 2.71, 2.71, 2.71, 2.71]}, "Bader_charges_e": {"the_kicked_Ir": -0.06, "mean_of_the_atoms_that_hold_it": {"Ir": -0.02}}}, "frozen_removal_energy": {"about": "The energy to take the kicked atoms far away with every atom frozen, theirs and the slab's, as single points on the r²SCAN structure. The slab and the free atoms are each neutral, and each the lowest that a few starting spins led to. The other methods start from r²SCAN's electronic states, and only rVV10 has long-range dispersion. Nothing relaxes, so it's more than a desorption energy.", "eV": {"r²SCAN": 8.94, "r²SCAN+rVV10": 9.4, "PBEsol": 10.39, "RPBE": 8.05}, "the_methods": "agree that it costs energy", "spread_eV": 2.34, "spread_%_of_r²SCAN's": 26.2, "moments_in_r²SCAN_μB": {"free Ir": 3, "the slab that is left": 0.13}}, "trials_in_r²SCAN": [{"kick_eV": 9.273, "outcome": "Ir comes clear, but would fall back", "after_fs": 471, "steps_calculated": 92, "highest_rise_Å": 4.4, "kinetic_energy_along_the_normal_eV": 0.02, "binding_that_remains_eV": 0.14, "spare_eV": -0.07, "gained_by_changes_of_spin_state_eV": 0.22, "drift_of_the_total_energy_%_of_the_kick": -0.5}, {"kick_eV": 9.783, "outcome": "Ir leaves", "after_fs": 304, "steps_calculated": 65, "highest_rise_Å": 4.37, "kinetic_energy_along_the_normal_eV": 0.41, "binding_that_remains_eV": 0.13, "spare_eV": 0.45, "gained_by_changes_of_spin_state_eV": 0.03, "drift_of_the_total_energy_%_of_the_kick": -1.7}, {"kick_eV": 12.82, "outcome": "Ir leaves", "after_fs": 177, "steps_calculated": 51, "highest_rise_Å": 4.48, "kinetic_energy_along_the_normal_eV": 3.7, "binding_that_remains_eV": 0.13, "spare_eV": 3.52, "gained_by_changes_of_spin_state_eV": 0.32, "drift_of_the_total_energy_%_of_the_kick": 0.4}], "the_slowest_flight_that_left": {"about": "In r²SCAN, after the kick of 9.783 eV. The rise, the kinetic energy and the pull are along the normal, for the centre of mass of the kicked atoms with any ligands that hung on them, less any that have broken away. Their moment is that within the PAW spheres, which hold only part of it.", "columns": ["fs", "rise_Å", "kinetic_energy_eV", "the_cell's_potential_energy_eV", "pull_back_eV_per_Å", "moment_μB"], "rows": [[16.89, 0.52, 8.84, 0.94, 2.63, 0.0], [35.63, 1.06, 7.4, 2.35, 3.04, 1.4], [52.81, 1.5, 5.99, 3.54, 3.44, 1.68], [76.56, 2.03, 4.06, 5.38, 3.65, 1.88], [106.38, 2.56, 2.39, 7.09, 2.64, 2.08], [142.19, 3.04, 1.38, 8.19, 1.6, 2.33], [190.19, 3.53, 0.8, 8.61, 0.86, 2.51], [250.19, 4.01, 0.52, 8.82, 0.37, 2.45]], "hardest_pull_eV_per_Å": 3.7, "at_a_rise_of_Å": 1.86, "as_Ir_comes_clear": {"angle_from_the_normal_deg": 1, "kinetic_energy_of_its_sideways_motion_eV": 0.0, "kinetic_energy_of_the_slab_eV": 0.18, "largest_move_of_an_atom_of_the_slab_Å": 0.09}}, "least_energy_of_a_particle_that_could_give_the_kick": {"about": "By the kinematics of one elastic head-on collision, from the r²SCAN threshold. They hold only for one direct hit from behind the atom, as by an electron that has crossed a thin foil, and aren't thresholds for a plasma's ions.", "an_ion_eV": {"He": 117.0, "Ne": 27.2, "Ar": 16.4, "Kr": 11.0, "Xe": 9.68}, "an_electron_keV": 537.0}, "tests_of_the_method": {"The frozen removal energy in r²SCAN on a shifted 4×4 mesh": {"eV": 8.91, "difference_eV": -0.03, "difference_%": -0.4}}, "structure": {"about": "In Å, with atoms counted from 0.", "cell": [[9.391, 0.0, 0.0], [-4.695, 8.133, 0.0], [0.0, 0.0, 22.8]], "symbols": ["Ir", "Ir", "Ir", "Ir", "Ir", "Ir", "Ir", "Ir", "Ir", "Ir", "Ir", "Ir", "Ir", "Ir", "Ir", "Ir", "Ir", "Ir", "Ir", "Ir", "Ir", "Ir", "Ir", "Ir", "Ir", "Ir", "Ir", "Ir", "Ir", "Ir", "Ir", "Ir", "Ir", "Ir", "Ir", "Ir", "Ir", "Ir", "Ir", "Ir", "Ir", "Ir", "Ir", "Ir", "Ir", "Ir", "Ir", "Ir", "Ir", "Ir", "Ir", "Ir", "Ir", "Ir", "Ir", "Ir", "Ir", "Ir", "Ir", "Ir"], "positions": [[-1.565, 2.711, 2.0], [-1.565, 5.422, 2.0], [-3.913, 6.777, 2.0], [0.783, 1.356, 2.0], [0.783, 4.066, 2.0], [3.13, 0.0, 2.0], [3.13, 2.711, 2.0], [3.13, 5.422, 2.0], [0.783, 6.777, 2.0], [5.478, 1.356, 2.0], [5.478, 4.066, 2.0], [7.826, 0.0, 2.0], [-0.783, 1.356, 4.214], [-0.783, 4.066, 4.214], [-3.13, 5.422, 4.214], [1.565, 0.0, 4.214], [1.565, 2.711, 4.214], [-0.783, 6.777, 4.214], [3.913, 1.356, 4.214], [3.913, 4.066, 4.214], [1.565, 5.422, 4.214], [6.261, 0.0, 4.214], [6.261, 2.711, 4.214], [3.913, 6.777, 4.214], [-0.001, -0.002, 6.434], [-0.001, 2.709, 6.434], [-2.349, 4.065, 6.434], [-2.349, 6.776, 6.434], [2.347, 1.354, 6.434], [-0.001, 5.42, 6.434], [4.694, -0.002, 6.434], [4.694, 2.709, 6.434], [2.347, 4.065, 6.434], [2.347, 6.775, 6.434], [7.042, 1.354, 6.434], [4.694, 5.42, 6.434], [-3.917, 6.77, 8.661], [0.778, 1.348, 8.661], [-1.57, 2.703, 8.66], [-1.57, 5.414, 8.66], [3.126, -0.008, 8.661], [0.778, 4.059, 8.661], [0.778, 6.77, 8.661], [5.474, 1.348, 8.661], [3.126, 2.703, 8.66], [3.126, 5.414, 8.661], [7.821, -0.008, 8.661], [5.474, 4.059, 8.661], [-3.131, 5.421, 10.842], [1.566, 0.0, 10.842], [-0.783, 1.355, 10.842], [-0.782, 4.066, 10.842], [-0.782, 6.778, 10.842], [1.565, 2.712, 10.842], [1.565, 5.421, 10.842], [6.261, 0.0, 10.842], [3.912, 1.355, 10.842], [3.913, 4.066, 10.842], [3.913, 6.778, 10.842], [6.261, 2.711, 10.842]], "held_atoms": [0, 1, 2, 3, 4, 5, 6, 7, 8, 9, 10, 11, 12, 13, 14, 15, 16, 17, 18, 19, 20, 21, 22, 23], "kicked_atoms": [48], "direction_of_the_kick": [0, 0, 1], "moves_of_over_0.2_Å_by_the_end_of_the_trial_at_9.783_eV": {"Ir 48": [-0.01, -0.02, 4.37]}}, "run_times": ["r²SCAN relaxation in VASP (60 atoms): 1,161 s on 32 vCPUs (AMD EPYC).", "single point in VASP (r²SCAN), 7 runs (59 to 60 atoms): 275 to 950 s each on 32 vCPUs (AMD EPYC).", "single points of a free atom or molecule in VASP, in several spin states (r²SCAN) (1 atoms): 1,079 s on 16 vCPUs (AMD EPYC).", "a leg of a r²SCAN trajectory in VASP, 17 runs (60 atoms): 1,564 to 8,249 s each on 32 vCPUs (AMD EPYC, Intel Xeon).", "single points in VASP (r²SCAN, r²SCAN+rVV10, PBEsol, RPBE), 2 runs (59 to 60 atoms): 259 to 803 s each on 32 vCPUs (AMD EPYC).", "single points of a free atom or molecule in VASP, in several spin states (r²SCAN, r²SCAN+rVV10, PBEsol, RPBE) (1 atoms): 1,792 s on 16 vCPUs (AMD EPYC).", "r²SCAN single point in VASP, with Bader's charges by critic2 (60 atoms): 293 s on 32 vCPUs (Intel Xeon)."]}